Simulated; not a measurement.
{"formula": "Cr6FeRh5", "space_group": "Immm", "property": "plasma frequency and Fermi velocity", "method": {"name": "r²SCAN", "program": "The DFT code and BoltzTraP2 26.3.1", "known_error": "In our tests on 28 metals, its plasma frequencies missed the measured ones by 13% in the median and were mostly too high, most of all in the magnets Fe and FeSn, at 1.7 and 2.6 times the measured."}, "notes": ["BoltzTraP2 interpolated the bands from 5400 irreducible k-points. The sums over the Fermi surface are at 300 K, without spin–orbit coupling. The plasma frequency is Drude's, unscreened. All electrons are taken to have one mean free path λ, which isn't calculated. Correlations that make electrons heavier are left out.", "These are the figures of the magnetic order that is given, and can change much with that order.", "The remaining notes are on the crystal's structure and ground state.", "r²SCAN puts the magnetic metals Cr, Fe and Co too low in energy beside many of their compounds, so one that has been made can seem unstable, most of all where that element is among its competing phases.", "r²SCAN can give a metal moments that are too large, or that the real one lacks, and can choose the wrong order.", "r²SCAN's large moments on Cr made several metals' volumes over 5% too large in our tests."], "values": {"plasma_frequency_eV": 3.22, "rms_fermi_velocity_1e5_m_per_s": 2.42, "resistivity_times_mean_free_path_1e-16_ohm_m2": 12.3, "lowest_plasma_frequency_eV": 2.83, "highest_plasma_frequency_eV": 3.63, "resistivity_times_mean_free_path_along_best_axis_1e-16_ohm_m2": 9.96, "resistivity_times_mean_free_path_along_worst_axis_1e-16_ohm_m2": 15.5}, "structure": {"cell": {"a": 3.85, "b": 7.622, "c": 11.09}, "sites": [["Cr", "4g", 0, 0.2667, 0], ["Cr", "8l", 0, 0.2462, 0.3334], ["Fe", "2b", 0, 0.5, 0.5], ["Rh", "2c", 0.5, 0.5, 0], ["Rh", "4i", 0, 0, 0.1502], ["Rh", "4j", 0.5, 0, 0.3254]], "relaxed_in": "r²SCAN", "starting_structure": "a calculated one from the Alexandria database"}, "ground_state": {"method": "r²SCAN", "program": "dft", "energy_above_hull_meV_per_atom": 55, "magnetic_order": "antiferromagnetic"}, "notes_on_the_results": {"notes": ["The plasma frequency is 3.63 eV along a, 3.15 along c and 2.83 along b, with a root mean square of 3.22. On their own k-mesh, these sums have 0.92 states per eV and atom at the Fermi level.", "The resistivity times λ is 9.96 × 10⁻¹⁶ Ω m² along a, 12.6 along c and 15.5 along b, with a harmonic mean of 12.3."]}, "run_times": {"this_property": ["r²SCAN single point with band energies, 50 runs (24 atoms, 270 k-points, spin-polarised): from 52 s (bands at 50 k-points) to 5.1 min (bands at 234 k-points) on 16 vCPUs, summing to 2.0 h.", "BoltzTraP2, band interpolation and Boltzmann transport, 5 runs (24 atoms): from 8 s (38 bands, 50 irreducible k-points) to 40 s (40 bands, 1,989 irreducible k-points) on 4 vCPUs, summing to 84 s.", "BoltzTraP2, band interpolation and Boltzmann transport (24 atoms, 40 bands, 5,400 irreducible k-points): 2.8 min on 32 vCPUs (AMD EPYC).", "Together these used 33 vCPU-hours."]}}